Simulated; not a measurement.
{"formula": "GeSe", "space_group": "Pnma", "property": "Raman spectrum", "method": {"name": "harmonic modes at Γ, from force constants by displacements in r²SCAN+rVV10, and Born charges and Raman tensors by perturbation theory in r²SCAN, with Placzek's formula for a powder's areas at 532 nm and 300 K, off resonance", "program": "The DFT code, with our own scripts for the modes, their symmetries and their areas", "known_error": "In our tests on 40 insulators, half of 110 measured Raman lines were met within 1.4%, and nine in ten within 7%; the line of largest area was the one that is measured strongest in 8 of 10 crystals (whose spectra we took from memory), and no efficiency was set against a measured one."}, "notes": ["Strongest means of largest area. Widths aren't calculated, and a narrow line may stand taller.", "The remaining notes are on the crystal's structure and ground state.", "A real form can lie above another if it is made at high pressure or temperature. DFT can also misrank two forms, as r²SCAN puts rutile above anatase, and hcp Co above bcc."], "caution": "Some of these results are doubtful; see the notes after them.", "structure": {"cell": {"a": 10.957, "b": 3.798, "c": 4.547}, "sites": [["Ge", "4c", 0.1242, 0.25, 0.1164], ["Se", "4c", 0.3518, 0.25, 0.9896]], "relaxed_in": "r²SCAN+rVV10", "starting_structure": "a measured one from the Crystallography Open Database"}, "values": {"lines_allowed_by_symmetry": 12, "strongest_line_cm-1": 180, "strongest_line_percent_of_area": 40, "strongest_line_efficiency_1e-9_per_cm_per_sr": 31000, "total_efficiency_1e-9_per_cm_per_sr": 77000, "lines": [{"frequency_cm-1": 35, "symmetry": "B3g", "area_percent_of_strongest": null, "kinetic_energy_and_motion": "Ge 51%, Se 49%"}, {"frequency_cm-1": 58, "symmetry": "B2g", "area_percent_of_strongest": 2, "kinetic_energy_and_motion": "Ge 52%, Se 48%"}, {"frequency_cm-1": 80, "symmetry": "B1g", "area_percent_of_strongest": 18, "kinetic_energy_and_motion": "Ge 66%, Se 34%"}, {"frequency_cm-1": 83, "symmetry": "Ag", "area_percent_of_strongest": 37, "kinetic_energy_and_motion": "Ge 58%, Se 42%"}, {"frequency_cm-1": 166, "symmetry": "B3g", "area_percent_of_strongest": 45, "kinetic_energy_and_motion": "Se 51%, Ge 49%; stretches Ge–Se"}, {"frequency_cm-1": 180, "symmetry": "Ag", "area_percent_of_strongest": 100, "kinetic_energy_and_motion": "Se 62%, Ge 38%; stretches Ge–Se"}, {"frequency_cm-1": 205, "symmetry": "Ag", "area_percent_of_strongest": 47, "kinetic_energy_and_motion": "Ge 54%, Se 46%; stretches Ge–Se"}, {"frequency_cm-1": 236, "symmetry": "B2g", "area_percent_of_strongest": "<1", "kinetic_energy_and_motion": "Ge 51%, Se 49%; stretches Ge–Se"}], "other_lines_cm-1": [35, 104, 172, 208], "optical_modes_by_where_symmetry_allows_them": {"Raman": "4Ag + 2B1g + 4B2g + 2B3g", "infrared": "3B1u + B2u + 3B3u", "neither Raman nor infrared": "2Au"}, "mean_electronic_permittivity": 12.69}, "ground_state": {"method": "r²SCAN+rVV10", "program": "dft", "energy_above_hull_meV_per_atom": 29, "magnetic_order": "none"}, "notes_on_the_results": {"notes": ["Of the 12 lines, 8 are described in full. What is described has about 99% of the area, and takes in every line above 50 cm⁻¹ that has 3% of the strongest one's area or more.", "Its lines under 50 cm⁻¹ aren't counted among the strongest, in the shares or in the efficiencies. They lie close to the laser's own line, and their areas go nearly as the inverse square of an unsure frequency. As calculated, and in percent of the strongest line above 50 cm⁻¹, those areas are 9 at 35 and 25 at 35 cm⁻¹.", "With a least direct gap of only 1.03 eV in r²SCAN+rVV10, the Raman strengths are rough, and in our test a gap of 1.2 eV gave ZnO the wrong strongest line. They grow fast as a gap narrows, so any error in the gap shows in them, and a laser of 2.33 eV that is near the real gap, or above it, gives other strengths, by resonance.", "A separate calculation of its harmonic spectrum, by frozen waves, found no imaginary mode at its own wavevectors.", "The remaining notes are on the crystal's structure and ground state.", "The crystal lies 29 meV per atom above another structure of this formula, one from Alexandria in space group R-3m.", "At its size, the gap in r²SCAN+rVV10 is typically 20 to 40% too narrow, by our tests, and can be under half the real one."]}, "run_times": {"this_property": ["r²SCAN+rVV10 finite-difference Γ-point phonons with their ground state (8 atoms, 120 k-points): 2.5 min on 16 vCPUs (AMD EPYC).", "r²SCAN DFPT permittivity and Born charges with their ground state (8 atoms, 120 k-points, 288-point k-mesh for the field's response in a reduced basis): 3.1 min on 16 vCPUs (AMD EPYC).", "r²SCAN DFPT Raman tensors and χ⁽²⁾ with their ground state (8 atoms, 90 k-points, 1,008-point k-mesh for the field's response in a reduced basis): 29 min on 16 vCPUs (Intel Xeon).", "Together these used 9.2 vCPU-hours."]}}